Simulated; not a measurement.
{"conductor": "Al3Hf (D022)", "space_group": "I4/mmm (139)", "shape": "a free-standing (001) film with both faces ending in Al", "atoms_in_the_bare_cut's_repeat": "Al20Hf6", "nominal_thickness_nm_at_r²SCAN's_lattice": 2.88, "series": ["The (001) films of Al3Hf (D022) with both faces ending in Al", "Conductors' bare films of about 3 nm in thickness"], "about": "The ballistic conductance counts the channels that are open along the current, with the atoms at rest. It's the most that this perfect periodic structure could pass, with ideal contacts, and isn't a resistivity: a real line conducts far less once it's longer than a mean free path, and roughness can scatter its surface's states most.", "method": "Plane-wave PAW DFT in VASP, in r²SCAN, PBEsol, RPBE and PBEsol+SOC, at 450 eV, with the datasets Al and Hf_pv, about 15 Å of vacuum and no dipole correction. The structure is r²SCAN's, and in PBEsol and RPBE it's scaled evenly to that method's own bulk volume, without being relaxed again. PBEsol+SOC adds spin–orbit coupling to PBEsol's converged potential, without further self-consistency. The self-consistent run, which gives the work function, has a Gaussian smearing of 0.06 eV, and k-points that span 60 Å or more. In its fixed potential we took the bands and their slopes at 78 k-points in r²SCAN. Our own script then continued each level linearly across its cell of that mesh, found the chemical potential at 300 K, and averaged the number of open channels over the electrons' energies. The bulk's values are calculated likewise, along the same direction. The nominal thickness is that of a layer that holds the conductor's atoms at the bulk's mean volume for an atom. The excess energy is at 0 K, over as much of the bulk crystal as its atoms make, with the rest as Al metal. That is a lower bound, as the conductor may form a richer compound before it can stand beside that element. 1 fΩ m² is 10⁻¹⁵ Ω m², and one quantum is 77.5 µS.", "structure_found_by": "It's a flat cut through the crystal. It keeps r²SCAN's bulk lattice along its plane, in the shortest repeat. PBEsol relaxed all its atoms, both as cut and from a shaken start with no symmetry. The shaken one ended no lower, to within 8 meV, so r²SCAN then relaxed the other. Longer repeats and other packings weren't searched, so it needn't be the lowest form, and a real film might reconstruct or break up. r²SCAN's relaxation has 0.1 eV of smearing, and k-points that span 40 Å or more. With those it also tried a start with parallel moments and one with mixed signs. No moment of 0.1 μB stayed that lowers the cell by 3 meV, so the final runs start with no spin.", "tests": "Our sums gave free electrons' exact conductance within 1% in one, two and three dimensions, but they can miscount at a node or a small gap, usually upwards, unless the mesh there is very fine. Several metals' bulk conductances are within about 1% of those that a second code, our DFT code, gave by another method, and CoSi's and CuAl2's within 3%. A finer mesh moved most tested bulks' by at most about 1%. In seven films, of Cu, Ru, Mo, NiAl, MoP, CoSi and NbAs, a cutoff of 600 eV, 5 Å more vacuum, denser k-points or a finer mesh for the bands moved r²SCAN's conductance by at most 1.1%, its excess energy by 0.4% and its work function by 0.03 eV (0.7%). ", "lab_check": "The conductance hasn't been checked against measurements. The work functions missed our check, on 24 clean faces of ten elements, in films of 1.5 nm or more, against Derry, Kern and Worth's recommended values (as arXiv:1902.07811 quotes them). On average r²SCAN's were 0.28 eV (5.9%) off, PBEsol's 0.20 eV (4.2%) and RPBE's 0.41 eV (8.7%), mostly too low, where our mark was 5%. Their changes between faces were 38 to 43% off, against a mark of 35%, though about 89% had the right sign.", "results": {"r²SCAN": {"ballistic_conductance_along": {"[010]": {"in_quanta_of_2e2_over_h_per_nm_of_width": 15.6, "per_area_of_the_cross_section_per_fOhm_m2": 0.42, "the_bulk's_per_fOhm_m2": 0.521, "over_the_bulk's": 0.806, "quanta_with_the_chemical_potential_shifted_by_eV": {"-0.2": 15.8, "-0.1": 15.4, "+0.1": 15.6, "+0.2": 15.8}, "conductivity_over_the_bulk's_if_all_states_had_one_lifetime": 0.654}, "[110]": {"in_quanta_of_2e2_over_h_per_nm_of_width": 14.4, "per_area_of_the_cross_section_per_fOhm_m2": 0.388, "the_bulk's_per_fOhm_m2": 0.465, "over_the_bulk's": 0.834, "quanta_with_the_chemical_potential_shifted_by_eV": {"-0.2": 14.5, "-0.1": 14.2, "+0.1": 14.3, "+0.2": 14.6}, "conductivity_over_the_bulk's_if_all_states_had_one_lifetime": 0.654}}, "density_of_states_at_the_chemical_potential_per_eV_and_atom_of_the_conductor": 0.319, "the_bulk's_density_of_states": 0.289, "work_function_eV": 4.26, "excess_energy_eV_per_atom": 0.1, "excess_energy_per_nominal_surface_J_m2": 1.36}, "PBEsol": {"lengths_scaled_by": 0.999, "ballistic_conductance_along": {"[010]": {"in_quanta_of_2e2_over_h_per_nm_of_width": 15.7, "per_area_of_the_cross_section_per_fOhm_m2": 0.424, "the_bulk's_per_fOhm_m2": 0.521, "over_the_bulk's": 0.815, "quanta_with_the_chemical_potential_shifted_by_eV": {"-0.2": 16.0, "-0.1": 15.6, "+0.1": 15.7, "+0.2": 15.3}, "conductivity_over_the_bulk's_if_all_states_had_one_lifetime": 0.659}, "[110]": {"in_quanta_of_2e2_over_h_per_nm_of_width": 14.5, "per_area_of_the_cross_section_per_fOhm_m2": 0.39, "the_bulk's_per_fOhm_m2": 0.462, "over_the_bulk's": 0.843, "quanta_with_the_chemical_potential_shifted_by_eV": {"-0.2": 14.6, "-0.1": 14.3, "+0.1": 14.4, "+0.2": 14.0}, "conductivity_over_the_bulk's_if_all_states_had_one_lifetime": 0.659}}, "density_of_states_at_the_chemical_potential_per_eV_and_atom_of_the_conductor": 0.347, "the_bulk's_density_of_states": 0.31, "work_function_eV": 4.3, "excess_energy_eV_per_atom": 0.101, "excess_energy_per_nominal_surface_J_m2": 1.37}, "RPBE": {"lengths_scaled_by": 1.0134, "ballistic_conductance_along": {"[010]": {"in_quanta_of_2e2_over_h_per_nm_of_width": 16.3, "per_area_of_the_cross_section_per_fOhm_m2": 0.434, "the_bulk's_per_fOhm_m2": 0.51, "over_the_bulk's": 0.851, "quanta_with_the_chemical_potential_shifted_by_eV": {"-0.2": 16.0, "-0.1": 16.3, "+0.1": 15.9, "+0.2": 15.9}, "conductivity_over_the_bulk's_if_all_states_had_one_lifetime": 0.687}, "[110]": {"in_quanta_of_2e2_over_h_per_nm_of_width": 14.8, "per_area_of_the_cross_section_per_fOhm_m2": 0.395, "the_bulk's_per_fOhm_m2": 0.454, "over_the_bulk's": 0.869, "quanta_with_the_chemical_potential_shifted_by_eV": {"-0.2": 14.5, "-0.1": 14.9, "+0.1": 14.4, "+0.2": 14.6}, "conductivity_over_the_bulk's_if_all_states_had_one_lifetime": 0.687}}, "density_of_states_at_the_chemical_potential_per_eV_and_atom_of_the_conductor": 0.364, "the_bulk's_density_of_states": 0.316, "work_function_eV": 4.19, "excess_energy_eV_per_atom": 0.088, "excess_energy_per_nominal_surface_J_m2": 1.17}, "PBEsol+SOC": {"lengths_scaled_by": 0.999, "ballistic_conductance_along": {"[010]": {"in_quanta_of_2e2_over_h_per_nm_of_width": 15.2, "per_area_of_the_cross_section_per_fOhm_m2": 0.411, "the_bulk's_per_fOhm_m2": 0.514, "over_the_bulk's": 0.801, "quanta_with_the_chemical_potential_shifted_by_eV": {"-0.2": 15.6, "-0.1": 15.2, "+0.1": 14.9, "+0.2": 14.5}, "conductivity_over_the_bulk's_if_all_states_had_one_lifetime": 0.633}, "[110]": {"in_quanta_of_2e2_over_h_per_nm_of_width": 14.1, "per_area_of_the_cross_section_per_fOhm_m2": 0.381, "the_bulk's_per_fOhm_m2": 0.456, "over_the_bulk's": 0.834, "quanta_with_the_chemical_potential_shifted_by_eV": {"-0.2": 14.2, "-0.1": 14.1, "+0.1": 13.8, "+0.2": 13.3}, "conductivity_over_the_bulk's_if_all_states_had_one_lifetime": 0.633}}, "density_of_states_at_the_chemical_potential_per_eV_and_atom_of_the_conductor": 0.349, "the_bulk's_density_of_states": 0.309}}, "agreement_on_the_conductance_per_area": {"[010]": {"range_across_methods_as_percent_of_their_mean": 5, "it_is": "below the bulk's in every method"}, "[110]": {"range_across_methods_as_percent_of_their_mean": 4, "it_is": "below the bulk's in every method"}}, "inside_the_film": {"about": "In r²SCAN. The shares of the conductance along [010] weigh each state by its projections on the atoms' spheres, which favour d orbitals.", "layers": 13, "spacings_of_the_top_layers_in_the_bulk_and_here_A": [[2.212, 2.13], [2.212, 2.157], [2.212, 2.23]], "percent_of_the_conductance_by_layer_from_the_top": [["Al2", 4.8], ["AlHf", 13.1], ["Al2", 2.2], ["AlHf", 13.1], ["Al2", 2.5], ["AlHf", 13.1], ["Al2", 2.6], ["AlHf", 13.1], ["Al2", 2.5], ["AlHf", 13.1], ["Al2", 2.2], ["AlHf", 13.1], ["Al2", 4.8]]}, "structure_in_r²SCAN": {"repeat_A": [[3.919, 0.0, 0.0], [0.0, 3.919, 0.0]], "currents'_directions": {"[010]": [1.0, 0.0, 0.0], "[110]": [0.707, -0.707, 0.0]}, "atoms_A": [["Al", 1.959, 0.0, 7.641], ["Al", 0.0, -1.959, 7.641], ["Al", 0.0, 0.0, 9.836], ["Hf", 1.959, -1.959, 9.705], ["Al", 0.0, -1.959, 11.927], ["Al", 1.959, 0.0, 11.927], ["Al", 1.959, -1.959, 14.192], ["Hf", 0.0, 0.0, 14.122], ["Al", 1.959, 0.0, 16.343], ["Al", 0.0, -1.959, 16.343], ["Al", 0.0, 0.0, 18.553], ["Hf", 1.959, -1.959, 18.542], ["Al", 0.0, -1.959, 20.75], ["Al", 1.959, 0.0, 20.75], ["Al", 1.959, -1.959, 22.947], ["Hf", 0.0, 0.0, 22.958], ["Al", 1.959, 0.0, 25.157], ["Al", 0.0, -1.959, 25.157], ["Al", 0.0, 0.0, 27.308], ["Hf", 1.959, -1.959, 27.378], ["Al", 0.0, -1.959, 29.573], ["Al", 1.959, 0.0, 29.573], ["Al", 1.959, -1.959, 31.664], ["Hf", 0.0, 0.0, 31.795], ["Al", 1.959, 0.0, 33.859], ["Al", 0.0, -1.959, 33.859]]}, "run_times": ["r²SCAN relaxation of a bulk crystal, in VASP, 4 runs (1 to 4 atoms): 12 to 136 s each on 16 vCPUs (AMD EPYC).", "r²SCAN bands of a bulk crystal, in VASP (4 atoms): 878 s on 32 vCPUs (AMD EPYC).", "PBEsol relaxation of a bulk crystal, in VASP, 4 runs (1 to 4 atoms): 6 to 42 s each on 16 vCPUs (AMD EPYC, Intel Xeon).", "PBEsol bands of a bulk crystal, in VASP (4 atoms): 510 s on 32 vCPUs (AMD EPYC).", "RPBE relaxation of a bulk crystal, in VASP, 4 runs (1 to 4 atoms): 6 to 39 s each on 16 vCPUs (AMD EPYC, Intel Xeon).", "RPBE bands of a bulk crystal, in VASP (4 atoms): 536 s on 32 vCPUs (AMD EPYC).", "PBEsol bands with spin–orbit coupling of a bulk crystal, in VASP (4 atoms): 1,892 s on 32 vCPUs (AMD EPYC).", "PBEsol relaxation of a film, in VASP, 2 runs (26 atoms): 320 to 881 s each on 32 vCPUs (AMD EPYC, Intel Xeon).", "r²SCAN relaxation of a film, in VASP (26 atoms): 663 s on 32 vCPUs (AMD EPYC).", "r²SCAN single point of a film, in VASP, 2 runs (26 atoms): 652 to 1,036 s each on 32 vCPUs (AMD EPYC, Intel Xeon).", "r²SCAN bands of a film, in VASP (26 atoms): 1,218 s on 32 vCPUs (AMD EPYC).", "r²SCAN single point of a bulk crystal, in VASP, 2 runs (1 to 4 atoms): 20 to 161 s each on 16 vCPUs (AMD EPYC).", "PBEsol bands of a film, in VASP (26 atoms): 472 s on 32 vCPUs (AMD EPYC).", "PBEsol single point of a bulk crystal, in VASP, 2 runs (1 to 4 atoms): 5 to 59 s each on 16 vCPUs (AMD EPYC).", "RPBE bands of a film, in VASP (26 atoms): 582 s on 32 vCPUs (Intel Xeon).", "RPBE single point of a bulk crystal, in VASP, 2 runs (1 to 4 atoms): 37 to 63 s each on 16 vCPUs (AMD EPYC, Intel Xeon).", "PBEsol bands with spin–orbit coupling of a film, in VASP (26 atoms): 1,837 s on 32 vCPUs (Intel Xeon)."]}